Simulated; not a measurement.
{"formula": "LaFe12", "space_group": "I4/mmm", "property": "relaxed structure and formation energy", "method": {"name": "r²SCAN", "program": "dft", "known_error": "On magnetic metals in our tests, it missed measured formation enthalpies by 0.08 eV per atom and volumes by 2% on average. Its competing phases and elements may have used any of our builds. Put on one zero, their energies agreed within 0.13 meV per atom in nine of ten, but about one magnetic run in fifty ended in another state."}, "notes": ["A learned potential took the relaxation's first steps, and DFT finished it. No distortion of lower symmetry was looked for, except any that an order of spins or orbitals brings, so the crystal may be unstable against one.", "The hull is built from a list of measured and predicted phases of these elements, in the same method. Most of those were relaxed by a learned potential and then loosely by DFT, which in a few left the potential's cell as it was.", "In our tests the cohesive energies of 22 transition metals missed by 0.4 eV per atom on average, and a compound carries its elements' errors in proportion.", "The states at the Fermi level are averaged over about 0.1 eV.", "A label such as Fe1 counts that element's sites, in the structure's order.", "Our list of phases has no other structure of this formula, so none was compared.", "r²SCAN puts the magnetic metals Cr, Fe and Co too low in energy beside many of their compounds, so one that has been made can seem unstable, most of all where that element is among its competing phases. In our tests, the formation energies of CoSb, Co₂P, Zr₂Co, HfCo₂, FeGe, FeSi and Cr₃Si lay about 0.1 to 0.2 eV per atom above measured ones, but those of Pt's alloys with Cr or Fe (CrPt₃, FePt, FePt₃ and Fe₃Pt) lay about as far below.", "r²SCAN can give a metal moments that are too large, or that the real one lacks, and can choose the wrong order."], "values": {"formation_energy_eV_per_atom": 0.084, "energy_above_hull_meV_per_atom": 84, "cohesive_energy_eV_per_atom": 4.53, "band_gap_eV": 0.0, "states_at_fermi_level_per_eV_per_atom": 0.65, "unenhanced_sommerfeld_coefficient_mJ_per_K2_per_mol_of_atoms": 1.54, "density_g_per_cm3": 7.56, "volume_Å3_per_atom": 13.68, "magnetic_order": "ferromagnetic", "kind_of_order_is_decided_in_this_method": true, "net_moment_μB_per_formula_unit": 30.59, "dimensions_of_bonding": 3, "is_polar": false, "nearest_neighbours_Å": {"Fe–Fe": 2.38, "La–Fe": 3.11}, "neighbours": {"La": "20 Fe (4 at 3.11, 8 at 3.15 and 8 at 3.28 Å)", "Fe1": "10 Fe (2 at 2.38, 4 at 2.47 and 4 at 2.64 Å) and 2 La at 3.28 Å [icosahedron]", "Fe2": "13 Fe at 2.42 to 2.93 Å and 1 La at 3.11 Å", "Fe3": "10 Fe at 2.47 to 2.91 Å and 2 La at 3.15 Å [distorted icosahedron]"}, "lowest_mixture_of_other_formulas": [{"formula": "Fe", "share_of_atoms": 0.923}, {"formula": "La", "share_of_atoms": 0.077}], "energy_above_that_mixture_meV_per_atom": 84}, "structure": {"cell": {"a": 8.645, "c": 4.757}, "sites": [["La", "2a", 0, 0, 0], ["Fe", "8f", 0.25, 0.25, 0.25], ["Fe", "8i", 0.3598, 0, 0], ["Fe", "8j", 0.2619, 0.5, 0]], "relaxed_in": "r²SCAN", "before_relaxation": {"source": "a guess, made by putting other elements into another crystal's structure, and relaxing or resizing it with learned potentials", "space_group": "I4/mmm", "cell": {"a": 8.629, "c": 4.761}, "sites": [["La", "2a", 0, 0, 0], ["Fe", "8f", 0.25, 0.25, 0.25], ["Fe", "8i", 0.3606, 0, 0], ["Fe", "8j", 0.2663, 0.5, 0]]}}, "notes_on_the_results": {"notes": ["The formation energy is relative to double hcp La and ferromagnetic bcc Fe.", "The relaxed crystal is itself among the listed phases, one built by analogy with a form of SmFe₁₂."]}, "run_times": {"relaxation_and_ground_state": ["The learned potential PET-OMat, first guess at the structure, which DFT may not use (13 atoms): 12 s on 4 vCPUs (AMD EPYC).", "r²SCAN single point, 2 runs (13 atoms, spin-polarised): 31 s (48 k-points) and 65 s (160 k-points, light settings) on 4 vCPUs (Intel Xeon).", "r²SCAN relaxation, 4 runs (spin-polarised): from 34 s (13 atoms, 256 k-points, 6 steps) to 1.9 min (26 atoms, 108 k-points, 8 steps) on 16 vCPUs (Intel Xeon), summing to 5.2 min.", "r²SCAN single point, 8 runs (13 atoms, 160 k-points, light settings): from 11 s to 51 s (spin-polarised) on 4 vCPUs (Intel Xeon), summing to 3.8 min.", "r²SCAN single point, 17 runs (spin-polarised): from 9 s (26 atoms, 80 k-points, light settings) to 59 s (26 atoms, 252 k-points) on 16 vCPUs, summing to 7.0 min.", "r²SCAN single point with band energies (13 atoms, 648 k-points, bands at 140 k-points, spin-polarised): 25 s on 16 vCPUs (AMD EPYC).", "Together these used 3.7 vCPU-hours."]}}